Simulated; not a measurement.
{"formula": "RbCo2ScBr8", "space_group": "C2/m", "property": "refractive index and optical absorption", "method": {"name": "r²SCAN+U+rVV10 by independent particles, moved to HSE06's gap, without excitons, local fields, phonons or spin–orbit coupling", "program": "dft", "known_error": "We have no test on magnets, and in our tests on 54 other crystals with direct gaps over 1.2 eV, it missed the refractive index measured below the gap by 3% on average."}, "notes": ["In a magnet one shift for all transitions is crude, and those within an ion's own shell, which colour many such crystals, are missing.", "The onsets share the error of HSE06's gap. In our tests on 44 magnetic insulators of 3d metals, HSE06 missed the measured gap, mostly an edge of absorption, by 0.7 eV on average, and was usually too wide.", "Coordinates of k are in the reciprocal axes of the conventional cell.", "The remaining notes are on the crystal's structure and ground state.", "In our tests on five chlorides and bromides, the gap in r²SCAN with a U was up to 1.5 eV too narrow.", "r²SCAN+U+rVV10 can choose the wrong magnetic order, or give one to a crystal that really has none."], "structure": {"cell": {"a": 10.798, "b": 7.448, "c": 9.55, "beta": 99.3}, "sites": [["Rb", "2a", 0, 0, 0], ["Co", "4i", 0.3891, 0, 0.7104], ["Sc", "2c", 0, 0, 0.5], ["Br", "4i", 0.2411, 0, 0.489], ["Br", "4i", 0.3167, 0, 0.9293], ["Br", "8j", 0.0352, 0.2479, 0.7034]], "relaxed_in": "r²SCAN+U+rVV10 (U = 2.3 eV on Co)", "starting_structure": "a calculated one from the Alexandria database"}, "values": {"refractive_index_at_long_wavelengths": 1.86, "electronic_permittivity": 3.47, "refractive_index_at_589_nm": 1.92, "refractive_index_at_589_nm_by_polarisation": {"along b": 1.9, "at 42° from a": 1.91, "at 33° from c": 1.94}, "birefringence_at_long_wavelengths": 0.035, "birefringence_at_589_nm": 0.04, "abbe_number": 20, "onset_of_direct_absorption_at_1_per_μm_eV": 3.66, "onset_above_band_gap_eV": 0.09, "onset_of_direct_absorption_at_10_per_μm_eV": 4.11, "direct_absorption_at_589_nm_per_μm": 0, "efficiency_of_an_ideal_solar_cell_0.5_μm_thick_by_direct_absorption_percent": 0.6}, "ground_state": {"method": "r²SCAN+U+rVV10", "program": "dft", "energy_above_hull_meV_per_atom": 79, "magnetic_order": "antiferromagnetic"}, "notes_on_the_results": {"notes": ["Every transition is moved up by 0.95 eV, which makes the least direct gap 3.63 eV, as in HSE06. The band gap in HSE06 is 3.56 eV, and without phonons nothing is absorbed between the two.", "The transition across r²SCAN+U+rVV10's least direct gap, at the zone-boundary point k = (0, 0, 0.5), is weak: its Kane energy 2|p|²/m is 0.02 eV, as a mean over polarisations. The first transition at that point whose mean Kane energy is 1 eV or more lies 2.83 eV higher.", "The polarisations' onsets lie close together: their spread, from where one reaches 1 per μm to where all do, is 0.03 eV.", "Up to 11 eV, the mean ε₂, smoothed by 0.1 eV, has peaks of 2.3 at 5.6 eV, 2.5 at 7.4 eV and 4.1 at 10.2 eV."]}, "run_times": {"this_property": ["HSE06 single point with band energies (12 atoms, 24 k-points, bands at 4 k-points, spin-polarised): 77 s on 16 vCPUs (Intel Xeon).", "r²SCAN+U+rVV10 single point with independent-particle optics (12 atoms, 108 k-points, 136 bands, k·p interpolation between the k-points, spin-polarised): 2.9 min on 16 vCPUs (Intel Xeon).", "r²SCAN+U+rVV10 single point with independent-particle optics (12 atoms, 108 k-points, 1 k-point for the optics, 43 empty bands, spin-polarised): 2.4 min on 16 vCPUs (Intel Xeon).", "Together these used 1.7 vCPU-hours."]}}